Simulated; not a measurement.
{"formula": "Sr3PuTe4", "space_group": "P4/mmm", "property": "relaxed structure and formation energy", "method": {"name": "r²SCAN+rVV10", "program": "dft", "known_error": "On compounds of Pa to Cm in our tests, with or without rVV10, it missed over 50 measured formation enthalpies by 0.07 to 0.08 eV per atom and 147 volumes by 2.2% on average."}, "notes": ["A learned potential took the relaxation's first steps, and DFT finished it. No distortion of lower symmetry was looked for, except any that an order of spins or orbitals brings, so the crystal may be unstable against one.", "The values with spin–orbit coupling rest on a further run, with no atom moved and the spins started along c. All the others leave it out. With Pa to Cm we haven't tested the coupling's effect on the formation energy against measurement, and it can differ much between functionals and between programs.", "The hull is built from a list of measured and predicted phases of these elements, in the same method. Most of those were relaxed by a learned potential and then loosely by DFT, which in a few left the potential's cell as it was.", "In our tests the cohesive energies of Th to Cm missed by up to 1 eV per atom.", "The density takes Pu's mass number as 244.", "The states at the Fermi level are averaged over about 0.1 eV.", "A label such as Sr1 counts that element's sites, in the structure's order.", "Our list of phases has no other structure of this formula, so none was compared.", "A partly filled 5f shell has several states in r²SCAN, and a calculation can end in one that is up to 0.1 eV per atom above the lowest, with another gap and another ranking of the magnetic orders. In our tests, r²SCAN's volumes for metals with moments on plutonium ran from 6% too small to 10% too large.", "The moments on plutonium are the spins alone, without the orbital moment, which opposes the spin and is usually as large or larger. The real moments on plutonium, and their order, may be quite different, and in many such metals they vanish. With five 5f electrons plutonium's real moment is about 1 μB at most, and with six it is zero, so a larger spin here doesn't mean a larger real moment.", "Plutonium has no stable isotope, so this crystal is radioactive.", "r²SCAN+rVV10 can give a metal moments that are too large, or that the real one lacks, and can choose the wrong order."], "caution": "Some of these results are doubtful; see the notes after them.", "structure": {"cell": {"a": 4.648, "c": 13.211}, "sites": [["Sr", "1a", 0, 0, 0], ["Sr", "2h", 0.5, 0.5, 0.2514], ["Pu", "1b", 0, 0, 0.5], ["Te", "1c", 0.5, 0.5, 0], ["Te", "1d", 0.5, 0.5, 0.5], ["Te", "2g", 0, 0, 0.2538]], "relaxed_in": "r²SCAN+rVV10", "before_relaxation": {"source": "a calculated one from the Alexandria database", "space_group": "P4/mmm", "cell": {"a": 4.67, "c": 13.286}, "sites": [["Sr", "1a", 0, 0, 0], ["Sr", "2h", 0.5, 0.5, 0.2516], ["Pu", "1b", 0, 0, 0.5], ["Te", "1c", 0.5, 0.5, 0], ["Te", "1d", 0.5, 0.5, 0.5], ["Te", "2g", 0, 0, 0.2556]]}}, "values": {"formation_energy_eV_per_atom": -1.865, "energy_above_hull_meV_per_atom": 27, "cohesive_energy_eV_per_atom": 4.31, "band_gap_eV": 0.0, "states_at_fermi_level_per_eV_per_atom": 0.21, "unenhanced_sommerfeld_coefficient_mJ_per_K2_per_mol_of_atoms": 0.5, "density_g_per_cm3": 5.92, "volume_Å3_per_atom": 35.68, "magnetic_order": "antiferromagnetic", "kind_of_order_is_decided_in_this_method": false, "net_moment_μB_per_formula_unit": 0.0, "formation_energy_with_spin_orbit_eV_per_atom": -1.825, "band_gap_with_spin_orbit_eV": 0.0, "states_at_fermi_level_with_spin_orbit_per_eV_per_atom": 0.84, "dimensions_of_bonding": 3, "is_polar": false, "nearest_neighbours_Å": {"Pu–Te": 3.25, "Sr–Te": 3.28}, "neighbours": {"Sr1": "6 Te (4 at 3.29 and 2 at 3.35 Å) [SrTe₆ octahedron]", "Sr2": "6 Te (1 at 3.28, 4 at 3.29 and 1 at 3.32 Å) [SrTe₆ octahedron]", "Pu": "6 Te (2 at 3.25 and 4 at 3.29 Å) [PuTe₆ octahedron]", "Te1": "6 Sr (4 at 3.29 and 2 at 3.32 Å)", "Te2": "2 Sr at 3.28 Å and 4 Pu at 3.29 Å", "Te3": "1 Pu at 3.25 Å and 5 Sr (4 at 3.29 and 1 at 3.35 Å)"}, "lowest_mixture_of_other_formulas": [{"formula": "SrTe", "space_group": "Fm-3m", "share_of_atoms": 0.75, "formation_energy_eV_per_atom": -2.04, "structure_is_from": "the Materials Project"}, {"formula": "PuTe", "space_group": "Fm-3m", "share_of_atoms": 0.25, "formation_energy_eV_per_atom": -1.446, "structure_is_from": "the Materials Project"}], "energy_above_that_mixture_meV_per_atom": 27}, "notes_on_the_results": {"notes": ["Through its 6 Te, Sr1 shares edges with 12 Sr, and corners with 4 Sr (Sr–Te–Sr 180°) and 2 Pu. Through its 6 Te, Sr2 shares edges with 8 Sr and 4 Pu, and corners with 6 Sr (Sr–Te–Sr 179 to 180°). Through its 6 Te, Pu shares edges with 8 Sr and 4 Pu, and corners with 2 Sr and 4 Pu (Pu–Te–Pu 180°).", "The formation energy is relative to fcc Sr (ferromagnetic in r²SCAN+rVV10, unlike the real metal; the moments lower that metal by about 8 meV per Sr atom), distorted δ-Pu (not its usual form, antiferromagnetic in r²SCAN+rVV10, unlike the real metal) and trigonal Te.", "The magnetic order is undecided, since the lowest states are too close to rank with confidence.", "It has no gap, as the valence and conduction bands overlap, by at least 0.37 eV. DFT can miss strong correlation in the 5f bands of plutonium, so the real states at the Fermi level may be quite different.", "With spin–orbit coupling it has no gap, as the valence and conduction bands overlap by at least 0.11 eV. Without it there is none, as they overlap by at least 0.37 eV. The two overlaps come from different k-points, so a change in them needn't all be the coupling's. Spin–orbit coupling's change in the states at the Fermi level is so large that it may come from a sharp peak in the density of states, and is then unreliable."]}, "run_times": {"relaxation_and_ground_state": ["The learned potential PET-OMat, first guess at the structure, which DFT may not use (8 atoms): 11 s on 4 vCPUs (AMD EPYC).", "r²SCAN+rVV10 single point, 2 runs (8 atoms, spin-polarised): 60 s (32 k-points) and 88 s (128 k-points, light settings) on 4 vCPUs (Intel Xeon).", "r²SCAN+rVV10 single point, 6 runs (spin-polarised, light settings): from 18 s (16 atoms, 64 k-points) to 98 s (32 atoms, 32 k-points) on 16 vCPUs (Intel Xeon), summing to 3.8 min.", "r²SCAN+rVV10 relaxation, 4 runs (spin-polarised): from 70 s (16 atoms, 64 k-points, 4 steps) to 3.8 min (16 atoms, 162 k-points, 2 steps) on 16 vCPUs (Intel Xeon), summing to 7.6 min.", "r²SCAN+rVV10 single point with band energies, 3 runs (16 atoms, 162 k-points, spin-polarised): from 43 s (bands at 15 k-points) to 2.5 min (bands at 62 k-points) on 16 vCPUs, summing to 5.5 min.", "r²SCAN+rVV10 single point with density of states (16 atoms, 50 k-points, 400-point k-mesh for the density of states, spin-polarised): 34 s on 16 vCPUs (AMD EPYC).", "r²SCAN+rVV10+SOC single point with density of states (16 atoms, 50 k-points, 400-point k-mesh for the density of states): 11 min on 16 vCPUs (Intel Xeon).", "r²SCAN+rVV10+SOC single point with band energies (16 atoms, 50 k-points, bands at 13 k-points): 12 min on 16 vCPUs (Intel Xeon).", "Together these used 11 vCPU-hours."]}}